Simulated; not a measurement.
{"material": "amorphous Ti₆₀Ta₄₀ oxide", "family": "optical oxide films and glasses", "design": {"base": "Ta", "second": "Ti", "second_percent": 60, "third": null, "third_percent": 0, "fourth": null, "fourth_percent": 0}, "nominal_atomic_percent": {"O": 68.75, "Ta": 12.5, "Ti": 18.75}, "method": "The learned potential PET-MAD-S 1.6 cooled 6 melts of about 96 atoms (starting temperature 3900 to 4100 K) at 86 to 90 K/ps, with its pressure corrected to DFT's, to 45% of their starting temperature, and then to 300 K in a few ps. r²SCAN+rVV10 then relaxed each glass's atoms and volume at 0 K. Springs kept the hot anions from pairing. So fast a quench leaves more disorder than a real glass has, and the composition may really crystallise or unmix. VASP then calculated the cells in r²SCAN+rVV10 at one k-point, without spin. A learned potential proposes how the ions follow a strain or a field, and directions in which it slides are pinned. That can leave one cell's modulus a fifth too high. The moduli are Voigt's averages, an upper bound. Neighbours are counted within 1.32 times the cation's usual distance to its three nearest anions, and their means are over the cations. The mean bond length averages each kind of bond's median. The formation energy is from the elements' crystals and molecules, with no correction. The electrons' responses are plain r²SCAN's. The spectrum is of independent electrons on a finer mesh, with the empty bands raised by HSE06's shift. Tauc's line is fitted where α is 30,000 to 200,000 per cm, and no gap is given where it ends well below the cells' lowest transitions. The index is at 633 nm, from ε∞ in a finite field, with that spectrum's dispersion.", "check_against_measurements": {"summary": "Against measurements on dense films and bulk glasses of oxides and oxynitrides, this method's mean error, and its root-mean-square error in a change, were: density 1% low and 5% (45 cases); Young's modulus 18% low and 21% (29 cases); index 1% high and 3% (34 cases); dielectric constant κ 3% low and 37% (76 cases); Tauc gap 13% low and 23% (31 cases, and 1 with no value). Over amorphous materials of all sorts, they were 1% high and 2% for 50 bond lengths, and 1% high and 13% for 53 coordination numbers. No formation energy or thermal conductivity was compared.", "properties": {"density": {"bar": "met", "least_change_taken_as_resolved": "12%"}, "Young's modulus": {"bar": "missed, with an error in a change of 21% (23% among films), against a bar of 11% and 64% for predicting no change", "least_change_taken_as_resolved": "26%"}, "refractive index": {"bar": "missed, with an error in a change of 4.1% among films, against a bar of 3.5% and 19% for predicting no change", "least_change_taken_as_resolved": "7%"}, "dielectric constant κ": {"bar": "missed, with an error in a change of 37% (45% among films), against a bar of 15% and 90% for predicting no change", "least_change_taken_as_resolved": "57%"}, "Tauc gap": {"bar": "missed, with an error in a change of 23%, against a bar of 9% and 39% for predicting no change", "least_change_taken_as_resolved": "26%"}, "mean bond length": {"bar": "missed, with an error in a change of 2.7% among films, against a bar of 2% and 22% for predicting no change", "least_change_taken_as_resolved": "4%"}, "mean coordination number": {"bar": "missed, with an error in a change of 13% (15% among films), against a bar of 10% and 69% for predicting no change", "least_change_taken_as_resolved": "17%"}}}, "density_g_per_cm3": {"mean": 5.652, "standard_error": 0.084, "cells": 6}, "youngs_modulus_gpa": {"mean": 98.198, "standard_error": 4.114, "cells": 6}, "refractive_index": {"mean": 2.26, "standard_error": 0.02, "cells": 4}, "static_dielectric_constant": {"mean": 23.527, "standard_error": 1.164, "cells": 4}, "tauc_gap_ev": {"mean": 4.152, "standard_error": 0.037, "cells": 4}, "mean_coordination": {"mean": 5.564, "standard_error": 0.066, "cells": 6}, "mean_bond_length_angstrom": {"mean": 1.943, "standard_error": 0.006, "cells": 6}, "formation_energy_ev_per_atom": {"mean": -3.161, "standard_error": 0.005, "cells": 6}, "neighbours": {"O": {"Ta": {"number": 1.058, "median_distance_angstrom": 1.965}, "Ti": {"number": 1.472, "median_distance_angstrom": 1.928}}, "Ta": {"O": {"number": 5.847, "median_distance_angstrom": 1.965}}, "Ti": {"O": {"number": 5.376, "median_distance_angstrom": 1.928}}}, "spectrum": {"note": "Near and below the gap it includes the defect states that so fast a quench leaves.", "photon_energy_ev": [3.2, 3.7, 4.2, 4.7, 5.2, 5.7, 6.2, 6.7, 7.2], "epsilon_2": [0.0, 0.0, 0.07, 1.094, 3.492, 5.586, 6.194, 6.093, 5.811]}, "notes_on_the_results": {"remarks": ["HSE06's highest filled and lowest empty levels at Γ, which may be a defect's, lie 4.08, 4.36, 4.12, 4.15 eV apart in the cells. It puts the six levels on each side of the gap 1.18 eV further apart, on average, than r²SCAN does.", "Tauc's line is fitted to the cells' mean r²SCAN spectrum of independent electrons, raised by that much, where α is 30,000 to 200,000 cm⁻¹. α first reaches 10,000 cm⁻¹ at 4.30 eV and 100,000 cm⁻¹ at 4.75 eV.", "The cells' own indices are 2.294, 2.225, 2.226, 2.293, and those cells' mean density is 5.630 g/cm³."]}, "run_times": ["melt and quench on the learned potential PET-MAD-S 1.6, 6 runs (96 to 99 atoms): 8,002 to 9,063 s each on 4 vCPUs (AMD EPYC).", "r²SCAN+rVV10 relaxation in VASP, 6 runs (96 to 99 atoms): 387 to 942 s each on 16 vCPUs (AMD EPYC, Intel Xeon).", "r²SCAN response to a field in VASP, 4 runs (96 to 99 atoms): 867 to 3,500 s each on 16 vCPUs (AMD EPYC, Intel Xeon).", "r²SCAN+rVV10 force constants in VASP, 4 runs (96 to 99 atoms): 612 to 1,098 s each on 16 vCPUs (AMD EPYC).", "r²SCAN+rVV10 elastic constants in VASP, 6 runs (96 to 99 atoms): 899 to 1,502 s each on 16 vCPUs (AMD EPYC, Intel Xeon).", "HSE06 levels in VASP, 4 runs (96 to 99 atoms): 180 to 254 s each on 16 vCPUs (AMD EPYC, Intel Xeon).", "r²SCAN optical spectrum in VASP, 4 runs (96 to 99 atoms): 537 to 1,248 s each on 16 vCPUs (AMD EPYC, Intel Xeon)."]}